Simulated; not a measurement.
{"formula": "YAgMo2O8", "space_group": "P-1", "property": "refractive index and optical absorption", "method": {"name": "r²SCAN by independent particles, moved to HSE06's gap, without excitons, local fields, phonons or spin–orbit coupling", "program": "dft", "known_error": "In our tests on 54 crystals with direct gaps over 1.2 eV, it missed the refractive index measured below the gap by 3% on average, while Abbe numbers were about a quarter too high, and absorption near the edge was often only half the measured."}, "notes": ["The onsets share the error of HSE06's gap. In our tests on 25 oxides of early transition metals to which it gave 2 to 4 eV, HSE06 missed the measured gap, mostly an edge of absorption, by 0.4 eV on average, and was usually too wide.", "Coordinates of k are in the reciprocal axes of the conventional cell.", "The remaining notes are on the crystal's structure and ground state.", "r²SCAN puts Cu's and Ag's filled d levels too high, so such a compound's gap is typically 0.8 to 1.5 eV too narrow, and can close."], "structure": {"cell": {"a": 5.415, "b": 5.722, "c": 6.156, "alpha": 114.01, "beta": 109.6, "gamma": 96.21}, "sites": [["Ag", "1a", 0, 0, 0], ["Y", "1e", 0.5, 0.5, 0], ["Mo", "2i", 0.2521, 0.7243, 0.5357], ["O", "2i", 0.1186, 0.5081, 0.7017], ["O", "2i", 0.2246, 0.037, 0.7264], ["O", "2i", 0.3056, 0.7393, 0.2739], ["O", "2i", 0.4245, 0.2885, 0.2605]], "relaxed_in": "r²SCAN", "starting_structure": "a calculated one from the Alexandria database"}, "values": {"refractive_index_at_long_wavelengths": 2.24, "electronic_permittivity": 5.02, "refractive_index_at_589_nm": 2.33, "refractive_index_at_589_nm_by_polarisation": {"at 13° from b": 2.19, "at 11° from a": 2.36, "at 35° from c": 2.45}, "birefringence_at_long_wavelengths": 0.223, "birefringence_at_589_nm": 0.263, "abbe_number": 17, "onset_of_direct_absorption_at_1_per_μm_eV": 3.39, "onset_above_band_gap_eV": 0.3, "onset_of_direct_absorption_at_10_per_μm_eV": 3.8, "direct_absorption_at_589_nm_per_μm": 0, "efficiency_of_an_ideal_solar_cell_0.5_μm_thick_by_direct_absorption_percent": 1.5}, "ground_state": {"method": "r²SCAN", "program": "dft", "energy_above_hull_meV_per_atom": 37, "magnetic_order": "none"}, "notes_on_the_results": {"notes": ["Every transition is moved up by 1.06 eV, which makes the least direct gap 3.36 eV, as in HSE06. The band gap in HSE06 is 3.09 eV, and without phonons nothing is absorbed between the two.", "The transition across r²SCAN's least direct gap, at a point near k = (0.18, −0.57, 0.05), is weak: its Kane energy 2|p|²/m is 0.05 eV, as a mean over polarisations. No transition at that point up to 3.0 eV higher has a mean Kane energy of 1 eV.", "Some polarisation reaches 1 per μm at 3.36 eV, and at 3.74 eV all of them do, a spread of 0.38 eV. The first polarisation lies at 44° from a and the last at 23° from b, 80° apart.", "Up to 10 eV, the mean ε₂, smoothed by 0.1 eV, has peaks of 4.6 at 4.9 eV, 6.3 at 6.0 eV and 5.6 at 9.5 eV.", "Sunlight (AM1.5G) offers 1.4 mA/cm² above the band gap of 3.09 eV, of which a film 500 nm thick on a mirror, with no reflection at its front, absorbs 0.6 by direct transitions. With only the radiative loss of a perfect absorber with that gap, a film's efficiency would be 1.5%.", "The remaining notes are on the crystal's structure and ground state.", "The crystal lies 37 meV per atom above another structure of this formula, one built by analogy with a form of YAgW₂O₈, in space group C2/m."]}, "run_times": {"this_property": ["HSE06 single point with band energies (12 atoms, 64 k-points, bands at 2 k-points): 25 s on 16 vCPUs (AMD EPYC).", "r²SCAN single point with independent-particle optics (12 atoms, 5×5×5 k-mesh, 103 bands, k·p interpolation between the k-points): 60 s on 4 vCPUs (AMD EPYC).", "r²SCAN single point with independent-particle optics (12 atoms, 5×5×5 k-mesh, 1 k-point for the optics, 33 empty bands): 24 s on 4 vCPUs (AMD EPYC).", "Together these used 12 vCPU-minutes."]}}